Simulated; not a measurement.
{"formula": "Ba3CaPa2N6", "space_group": "C2/m", "property": "Bader charges", "method": {"name": "r²SCAN, with Bader's analysis of the density", "program": "our DFT code", "known_error": "In our tests on over 100 crystals, our DFT code's and VASP's mean charges of an element differed by 0.01 e in the median, and by about 0.3 e at most, in perchlorates, where our DFT code's match a calculation with all the electrons."}, "notes": ["Sites are numbered by element in the order of the structure's list, and are given only where an element's atoms differ by 0.05 e or more.", "A Bader charge is not an oxidation state: in a salt it's usually smaller, and in an alloy it also counts how the atoms share the space.", "Our own script averages the atoms' charges, and gives any maximum of the density on a bond between two like atoms of a non-metal or metalloid to those atoms.", "The values leave out spin–orbit coupling.", "The remaining notes are on the crystal's structure and ground state.", "Few compounds of Pa have been made, so a missing competing phase is likelier than usual.", "The ground state's two gaps alone don't show whether spin–orbit coupling has inverted the bands.", "With spin–orbit coupling a gap in r²SCAN is usually too narrow, unless the bands are inverted, so it needn't be nearer the real one than the gap without."], "caution": "The crystal's structure or ground state is in some doubt; see the notes after the results.", "values": {"mean_charges_e": {"Ba": 1.33, "Ca": 1.48, "Pa": 2.49, "N": -1.74}, "charges_of_unlike_sites_e": {"N1": -1.76, "N2": -1.68, "N3": -1.77}, "mean_basin_volumes_Å3": {"Ba": 24.0, "Ca": 12.9, "Pa": 17.4, "N": 16.7}}, "structure": {"cell": {"a": 16.408, "b": 3.691, "c": 7.594, "beta": 106.99}, "sites": [["Ba", "2a", 0, 0, 0], ["Ba", "4i", 0.3413, 0, 0.6688], ["Ca", "2c", 0, 0, 0.5], ["Pa", "4i", 0.3329, 0, 0.1747], ["N", "4i", 0.169, 0, 0.6242], ["N", "4i", 0.1853, 0, 0.0432], ["N", "4i", 0.4704, 0, 0.2495]], "relaxed_in": "r²SCAN", "starting_structure": "a calculated one from the Alexandria database"}, "ground_state": {"method": "r²SCAN", "program": "our DFT code", "energy_above_hull_meV_per_atom": 27, "magnetic_order": "none"}, "notes_on_the_results": {"notes": ["The remaining notes are on the crystal's structure and ground state.", "In r²SCAN, a gap as narrow as this crystal's is often half the real one, or less."]}, "run_times": {"this_property": ["Our DFT code, r²SCAN single point with Bader charges (12 atoms, 200 k-points): 82 s on 4 vCPUs (Intel Xeon)."]}}